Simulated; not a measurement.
{"formula": "Tl2MnSnCl6", "space_group": "R-3", "property": "electric field gradients and quadrupole couplings", "method": {"name": "r²SCAN+U+rVV10 (U = 1.7 eV on Mn)", "program": "dft", "known_error": "In our tests on 74 crystals, none a known magnet or with a U, 83 quadrupole couplings lay typically 10% from the measured ones, but small ones can be far off, and in four salts with nearly degenerate d orbitals Fe's Mössbauer splittings were mostly 1.6 to 3 times too large."}, "notes": ["The gradients are for atoms at rest. Vzz is the tensor's principal value of largest size. A coupling is the size of eQVzz/h, for the isotope's tabulated quadrupole moment Q (Stone, IAEA, INDC(NDS)-0833, 2021).", "Spin–orbit coupling is left out, which can move the gradients at and beside Tl and Sn. In our tests it moved some heavy elements' by next to nothing, and Bi's in Bi₂Se₃ by over half.", "We haven't compared a gradient at Tl with measurement, so the known error doesn't cover it.", "The gradients are those of the magnetic state, whose order, uneven filling of the orbitals or slight distortion can give a site a gradient or an asymmetry that the structure's symmetry forbids. Where it makes a site's atoms differ, the largest is given. An NQR line leaves out the hyperfine field of that order, which would split it.", "The remaining notes are on the crystal's structure and ground state.", "In our tests on five chlorides and bromides, the gap in r²SCAN with a U was up to 1.5 eV too narrow.", "With spin–orbit coupling a gap in r²SCAN+U+rVV10 is usually too narrow, so it needn't be nearer the real one than the gap without.", "r²SCAN+U+rVV10 can choose the wrong magnetic order, or give one to a crystal that really has none."], "values": {"sites": {"Tl": {"Vzz_1e21_V_per_m2": 5.52, "asymmetry": 0.0}, "Mn": {"Vzz_1e21_V_per_m2": 0.33, "asymmetry": 0.01, "isotope": "55Mn", "quadrupole_coupling_size_MHz": 2.65, "highest_NQR_line_MHz": 0.796}, "Sn": {"Vzz_1e21_V_per_m2": 2.57, "asymmetry": 0.06}, "Cl": {"Vzz_1e21_V_per_m2": 7.9, "asymmetry": 0.05, "Vzz_axis": "at 13° to its shortest bond (to Mn)", "isotope": "35Cl", "quadrupole_coupling_size_MHz": 15.6, "highest_NQR_line_MHz": 7.81}}}, "structure": {"cell": {"a": 7.49, "c": 17.22}, "sites": [["Tl", "6c", 0, 0, 0.2401], ["Mn", "3a", 0, 0, 0], ["Sn", "3b", 0, 0, 0.5], ["Cl", "18f", 0.0263, 0.437, 0.7499]], "relaxed_in": "r²SCAN+U+rVV10 (U = 1.7 eV on Mn)", "starting_structure": "a calculated one from the Alexandria database"}, "ground_state": {"method": "r²SCAN+U+rVV10", "program": "dft", "energy_above_hull_meV_per_atom": 42, "magnetic_order": "antiferromagnetic"}, "notes_on_the_results": {"notes": ["Among the atoms of Cl, Vzz lies along 3 different directions.", "By Löwdin's projections, Cl's p orbital along the axis of Vzz holds 1.76 electrons, and the two across it 1.88 each on average. These counts move charge from anions to cations, so they compare only between sites with like neighbours, and to about 0.03 electron. In our tests an imbalance of under 0.2 electron followed the gradient poorly."]}, "run_times": {"this_property": ["r²SCAN+U+rVV10 single point with electric field gradients (20 atoms, 108 k-points, spin-polarised): 46 s on 16 vCPUs (Intel Xeon).", "r²SCAN+U+rVV10 single point (20 atoms, 108 k-points, spin-polarised): 2.0 min on 16 vCPUs (Intel Xeon).", "Together these used 45 vCPU-minutes."]}}